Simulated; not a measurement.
{"formula": "Nb4C3", "space_group": "R3m", "property": "electric field gradients and quadrupole couplings", "method": {"name": "r²SCAN", "program": "dft", "known_error": "In our tests on 74 crystals, 83 quadrupole couplings of various elements lay typically 10% from the measured ones, and within 25% four times in five, though small ones can be far off."}, "notes": ["The gradients are for atoms at rest. Vzz is the tensor's principal value of largest size. A coupling is the size of eQVzz/h, for the isotope's tabulated quadrupole moment Q (Stone, IAEA, INDC(NDS)-0833, 2021). A site's number counts its element's sites in the structure's order.", "At C1, C2 and C3, a coarser mesh of k-points may change the gradient by up to a quarter, or by 0.04 × 10²¹ V/m² where it is small."], "caution": "The crystal's structure or ground state is in some doubt; see the notes after the results.", "values": {"sites": {"Nb1": {"Vzz_1e21_V_per_m2": -2.6, "asymmetry": 0.0, "Vzz_axis": "along c", "isotope": "93Nb", "quadrupole_coupling_size_MHz": 20.1, "highest_NQR_line_MHz": 3.35}, "Nb2": {"Vzz_1e21_V_per_m2": -1.82, "asymmetry": 0.0, "Vzz_axis": "along c", "isotope": "93Nb", "quadrupole_coupling_size_MHz": 14.1, "highest_NQR_line_MHz": 2.35}, "Nb3": {"Vzz_1e21_V_per_m2": -1.75, "asymmetry": 0.0, "Vzz_axis": "along c", "isotope": "93Nb", "quadrupole_coupling_size_MHz": 13.6, "highest_NQR_line_MHz": 2.26}, "Nb4": {"Vzz_1e21_V_per_m2": -1.11, "asymmetry": 0.0, "Vzz_axis": "along c", "isotope": "93Nb", "quadrupole_coupling_size_MHz": 8.63, "highest_NQR_line_MHz": 1.44}, "C1": {"Vzz_1e21_V_per_m2": 0.23, "asymmetry": 0.0}, "C2": {"Vzz_1e21_V_per_m2": 0.56, "asymmetry": 0.0}, "C3": {"Vzz_1e21_V_per_m2": -0.19, "asymmetry": 0.0}}}, "structure": {"cell": {"a": 3.14, "c": 30.751}, "sites": [["Nb", "3a", 0, 0, 0], ["Nb", "3a", 0, 0, 0.1646], ["Nb", "3a", 0, 0, 0.416], ["Nb", "3a", 0, 0, 0.5853], ["C", "3a", 0, 0, 0.2939], ["C", "3a", 0, 0, 0.7867], ["C", "3a", 0, 0, 0.8756]], "relaxed_in": "r²SCAN", "starting_structure": "a calculated one from the Materials Project"}, "ground_state": {"method": "r²SCAN", "program": "dft", "energy_above_hull_meV_per_atom": 84, "magnetic_order": "none"}, "notes_on_the_results": {"notes": ["By Löwdin's projections, Nb1's d orbitals hold 4.11 electrons, and dxy + dx²−y² − (dxz + dyz)/2 − dz² is −0.14, with z along the axis of Vzz; Nb2's d orbitals hold 3.98 electrons, and dxy + dx²−y² − (dxz + dyz)/2 − dz² is +0.02, with z along the axis of Vzz; Nb3's d orbitals hold 4.02 electrons, and dxy + dx²−y² − (dxz + dyz)/2 − dz² is −0.11, with z along the axis of Vzz. These counts move charge from anions to cations, so they compare only between sites with like neighbours, and to about 0.03 electron. A positive imbalance makes Vzz more positive, but uneven p orbitals, which aren't counted, often outweigh it.", "The remaining notes are on the crystal's structure and ground state.", "Another structure of this formula, one from the Materials Project in space group R-3m, lies 32 meV per atom below the crystal."]}, "run_times": {"this_property": ["r²SCAN single point with electric field gradients (7 atoms, 5,292 k-points): 16 s on 16 vCPUs (AMD EPYC).", "r²SCAN single point with electric field gradients (7 atoms, 2,000 k-points): 14 s on 4 vCPUs (AMD EPYC).", "r²SCAN single point (7 atoms, 1,024 k-points): 15 s on 4 vCPUs (AMD EPYC).", "Together these used 6.2 vCPU-minutes."]}}